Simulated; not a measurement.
{"formula": "C8H10MnN12", "space_group": "P-1", "property": "lattice thermal conductivity", "of": {"temperature_K": 300}, "method": {"name": "the phonons' Boltzmann equation with three-phonon, four-phonon and isotope scattering but none by spins, and wave-like tunnelling between branches, on forces from r²SCAN+rVV10", "program": "The DFT code, phono3py 4.13 and FourPhonon 1.3, with our own scripts for the force constants", "known_error": "In our tests near 300 K, some in PBEsol, crystals that were too anharmonic for this method or had imaginary modes came out at 0.3 to 4 times the measured value."}, "notes": ["The forces are those of the ferromagnetic state that was calculated, at 0 K. Heat that the spins carry is left out, and so is their scattering of phonons. That scattering would lower the lattice's part, above all where the spins are disordered. In our test at 300 K, MnF₂, MnO and MnTe, and NiO and Fe₂O₃ with a U, came out at 0.7 to 1.4 times their measured conductivities, but Cr₂O₃ at 3.4 times.", "An element's sites are numbered in the order in which the structure lists them.", "Wavevectors q are in the reciprocal axes of the conventional cell.", "The remaining notes are on the crystal's structure and ground state.", "r²SCAN makes azides too stable beside N₂. So an azide can seem stable though the real one would release energy by giving off N₂.", "Without a U, the gap in r²SCAN+rVV10 of a compound with moments on an open d shell can be several times too narrow.", "r²SCAN+rVV10 can choose the wrong magnetic order, or give one to a crystal that really has none."], "caution": "Some of these results are doubtful; see the notes after them.", "values": {"conductivity_W_per_m_K": null}, "structure": {"cell": {"a": 3.43, "b": 7.633, "c": 12.36, "alpha": 102.11, "beta": 97.06, "gamma": 97.99}, "sites": [["Mn", "1a", 0, 0, 0], ["C", "2i", 0.0245, 0.2989, 0.2138], ["C", "2i", 0.0487, 0.3871, 0.3281], ["C", "2i", 0.1853, 0.0431, 0.265], ["C", "2i", 0.2115, 0.1305, 0.376], ["N", "2i", 0.02, 0.4411, 0.6434], ["N", "2i", 0.0908, 0.1308, 0.1838], ["N", "2i", 0.1444, 0.3001, 0.4088], ["N", "2i", 0.4597, 0.8297, 0.0286], ["N", "2i", 0.4654, 0.3858, 0.8628], ["N", "2i", 0.4952, 0.7194, 0.0837], ["H", "2i", 0.0549, 0.6317, 0.8515], ["H", "2i", 0.07, 0.3938, 0.5632], ["H", "2i", 0.1601, 0.3931, 0.7053], ["H", "2i", 0.2396, 0.9051, 0.2404], ["H", "2i", 0.2883, 0.061, 0.4419]], "relaxed_in": "r²SCAN+rVV10", "starting_structure": "a measured one from the Crystallography Open Database"}, "ground_state": {"method": "r²SCAN+rVV10", "program": "dft", "energy_above_hull_meV_per_atom": 242, "magnetic_order": "ferromagnetic", "kind_of_order_is_decided_in_this_method": false}, "notes_on_the_results": {"notes": ["The conductivity isn't settled, since the calculation gives its phonons a mean width of 18.3% of their frequencies, counting none as over 100%, which is too wide for the method, whose limit is 8%. That width may be the method's error, since the crystal has stiff bonds, with phonons up to 3538 cm⁻¹, and where such bonds swing, as in a molecular ion, this method can overstate four-phonon scattering. Without four-phonon scattering, whose calculated rates are unsure once they are so high, the mean width would be 2.5%. The fitted force constants give no imaginary phonon.", "Much of the heat would pass by tunnelling between modes, which this method overestimates in a crystal of weakly bound layers, chains or molecules. The solution itself came to 1.47 W/(m K), as a mean over directions. That and the figures below may be far off, and count as no values. In our tests, crystals that were too anharmonic mostly came out at 0.4 to 0.9 times their measured conductivities, but CuI at 4 times. The force constants were fitted to the forces in 142 randomly displaced supercells, with Born charges found by perturbation theory with PBEsol+U, on the crystal as relaxed in that, with a U of 3.9 eV on Mn.", "By direction, the solution came to 0.95 W/(m K) along a, 1.92 along b and 1.79 along c, and its principal values are 0.61, 1.56 and 2.25. The lowest lies 21° from the normal to b and c. The lowest isn't settled, since much of it is tunnelling between modes, which this method overestimates across weakly bound layers or chains. The middle principal value, 1.56, may be too high, since 64% of it is tunnelling between modes, which this method overestimates across weakly bound chains or molecules.", "The heat capacity is 1.79 MJ/(m³ K). In displacements as large as classical thermal motion's, the cubic forces are 14% of the harmonic ones. The strongest bonds set that figure, which says little of a loosely held atom. Over all the modes, most of which carry little heat, the phonons' widths are on average 18.3% of their frequencies, and would be 2.5% without four-phonon scattering. Four-phonon collisions make 60% of the scattering of those that carry the heat.", "Half of the heat is carried by phonons below 45 cm⁻¹, and nine tenths below 135, in a spectrum that reaches 3538 and whose widest gap runs from 2202 to 3126. Half is carried by free paths of over 4.9 nm, in modes that hold 1.0% of the heat capacity. Half is carried by phonons that are faster than 2.3 km/s, and half by those that live longer than 1.5 ps. These medians follow whichever modes still carry the heat, so more scattering can raise them.", "By frequency, in steps of 20 cm⁻¹ from zero, the shares of the heat are 9, 34, 25, 9, 4, 5, 5, 2 and 2%, with 5% above 180. By branch, counted from the lowest at each wavevector, the first 6 carry 26, 21, 20, 10, 2 and 2%, and the other 87 together 20%.", "These are the 8 modes with the largest shares of the heat on this mesh of 165 wavevectors, each with its number of equivalent wavevectors, its frequency, speed and lifetime, and their joint share: branch 3 at q = (0, 1/5, 0), ×2, 34 cm⁻¹, 4.8 km/s, 3.0 ps, 4.5%; branch 1 at q = (1/11, 0, −1/3), ×2, 25 cm⁻¹, 2.3 km/s, 8.7 ps, 3.2%; branch 2 at q = (1/11, 0, 0), ×2, 18 cm⁻¹, 2.5 km/s, 7.3 ps, 3.2%; branch 3 at q = (1/11, 0, 0), ×2, 40 cm⁻¹, 4.2 km/s, 2.6 ps, 3.1%; branch 2 at q = (0, 1/5, −1/3), ×2, 26 cm⁻¹, 3.6 km/s, 3.1 ps, 3.0%; branch 1 at q = (1/11, 0, 0), ×2, 13 cm⁻¹, 2.2 km/s, 8.1 ps, 2.7%; branch 4 at q = (0, 0, 1/3), ×2, 50 cm⁻¹, 3.8 km/s, 2.2 ps, 2.3%; branch 3 at q = (1/11, −1/5, 0), ×2, 48 cm⁻¹, 3.8 km/s, 2.4 ps, 2.2%. The modes nearest Γ also stand for the longer waves that the mesh misses, so their shares, and those of the lowest frequencies, depend on the mesh. The four-phonon rates are sampled at random, so the lifetime and share of a mode that is scattered mostly that way can be far off.", "It would be 74% higher without four-phonon scattering, the same with one isotope of each element, and the same by relaxation times, which treat every collision as resisting the flow. Tunnelling between modes gives 71% of it, or 1.0 W/(m K), which is left out of the shares of the heat above. Our own correction for the longest sound waves, which phono3py's mesh samples poorly, gives 5% of the conductivity. In grains of 100 nm, whose walls scatter every phonon, it is 1.44 W/(m K), or 98% as much. That includes 1.0 W/(m K) of tunnelling, which was calculated again with the walls' scattering added to the modes' widths. Of the heat in those grains, tunnelling aside, half is carried below 45 cm⁻¹ and nine tenths below 137, and the lowest three branches carry 65%. Tunnelling isn't calculated again for the mean values without four-phonon scattering and with one isotope of each element, but is held at 1.0 W/(m K).", "By the fitted force constants, the lowest optical mode at Γ is 41 cm⁻¹, with 53% of its kinetic energy on N (22% on N3 and 12% on N1), 22% on Mn and 20% on C (13% on C4); and the lowest mode of the waves that double the cell, at q = (0, 0, 1/2), is 13 cm⁻¹, with 51% of its kinetic energy on N (13% on N4 and 12% on N6), 27% on Mn and 20% on C. Under 40 cm⁻¹ the fit can be off by tens of cm⁻¹, and can hide a weak instability. A mode can be low because its atoms are heavy, so these shares needn't show which atom is held most loosely.", "At 300 K its phonons are strongly damped. Heat then also shifts their frequencies, which is left out, and can change the value by a third or more. The widths and the four-phonon share may be too high, and the conductivity too low, since the crystal has stiff bonds, with phonons up to 3538 cm⁻¹, and where such bonds swing, as in a molecular ion, this method can overstate four-phonon scattering. Hydrogen's zero-point motion is large, and its effect on the force constants is left out. In our test, r²SCAN gave LiH 1.5 times its measured conductivity, and NaH 3 times a pressed pellet's.", "In its harmonic spectrum, by frozen waves, a mode at Γ or on the zone's boundary is too soft, beside the calculation's noise, to be sure of its frequency or that it's real.", "The remaining notes are on the crystal's structure and ground state.", "The magnetic order is undecided, since the lowest states are too close to rank with confidence."]}, "run_times": {"this_property": ["Drawing of randomly displaced supercells: 6 s on 4 vCPUs (Intel Xeon).", "r²SCAN+rVV10 single point, 146 runs (spin-polarised): from 11 s (93 atoms, 2×2×2 k-mesh) to 75 s (124 atoms, 2×2×2 k-mesh) on 16 vCPUs, summing to 61 min.", "PBEsol+U single point (31 atoms, 36 k-points, spin-polarised): 6 s on 16 vCPUs (AMD EPYC).", "PBEsol+U relaxation, 3 runs (31 atoms, spin-polarised): from 13 s (32 k-points, 2 steps) to 28 s (36 k-points, 15 steps) on 16 vCPUs (AMD EPYC), summing to 64 s.", "PBEsol+U single point with band energies, 2 runs (31 atoms, 132 k-points, spin-polarised): 22 s (bands at 45 k-points) and 40 s (bands at 142 k-points) on 16 vCPUs (AMD EPYC).", "PBEsol+U DFPT permittivity and Born charges with their ground state (31 atoms, 48 k-points, further k-points of its own for the field's response, spin-polarised): 48 s on 16 vCPUs (AMD EPYC).", "phono3py and FourPhonon, phonon Boltzmann transport with three-phonon scattering and randomly sampled four-phonon processes, after a fit of force constants to given forces (31 atoms, 165 three-phonon q-points): 32 min on 32 vCPUs (Intel Xeon).", "Together these used 34 vCPU-hours."]}}